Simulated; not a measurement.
{"formula": "La2NiGa4Sn2", "space_group": "I4/mmm", "property": "electric field gradients and quadrupole couplings", "method": {"name": "r²SCAN", "program": "our DFT code", "known_error": "In our tests on 74 crystals, 83 quadrupole couplings of various elements lay typically 10% from the measured ones, and within 25% four times in five, though small ones can be far off."}, "notes": ["The gradients are for atoms at rest. Vzz is the tensor's principal value of largest size. A coupling is the size of eQVzz/h, for the isotope's tabulated quadrupole moment Q (Stone, IAEA, INDC(NDS)-0833, 2021).", "Spin–orbit coupling is left out, which can move the gradients at and beside Sn. In our tests it moved some heavy elements' by next to nothing, and Bi's in Bi₂Se₃ by over half.", "The gradient at Ni is less sure than the known error says. In our repeats of gradients over 0.3 × 10²¹ V/m² that passed our other checks, our DFT code's and VASP's sizes differed by over a quarter at 17 of 48 sites of Ni and 12 of 44 of Ir, against 4% of all others.", "The remaining notes are on the crystal's structure and ground state.", "r²SCAN puts grey tin, the reference for Sn, about 0.1 eV per atom too far below white tin, the metal (against the real difference in Mehl et al., arXiv:2010.07168). So a metal's formation energy can be about 0.1 eV too high for each Sn atom, as our fit to measured intermetallics also finds, with a wide scatter. That changes its energy above the hull only where elemental Sn is a competing phase."], "caution": "Some of these results are doubtful; see the notes after them.", "structure": {"cell": {"a": 6.523, "c": 9.164}, "sites": [["La", "4d", 0, 0.5, 0.25], ["Ni", "2a", 0, 0, 0], ["Ga", "8h", 0.2715, 0.2715, 0], ["Sn", "4e", 0, 0, 0.2813]], "relaxed_in": "r²SCAN", "starting_structure": "a calculated one from the Alexandria database"}, "values": {"sites": {"La": {"Vzz_1e21_V_per_m2": -1.2, "asymmetry": 0.0, "isotope": "139La", "quadrupole_coupling_size_MHz": 5.98, "highest_NQR_line_MHz": 1.28}, "Ni": {"Vzz_1e21_V_per_m2": -0.02}, "Ga": {"Vzz_1e21_V_per_m2": 0.98, "asymmetry": 0.4, "Vzz_axis": "along c", "isotope": "69Ga", "quadrupole_coupling_size_MHz": 4.05, "highest_NQR_line_MHz": 2.08}, "Sn": {"Vzz_1e21_V_per_m2": 3.57, "asymmetry": 0.0}}}, "ground_state": {"method": "r²SCAN", "program": "our DFT code", "energy_above_hull_meV_per_atom": 131, "magnetic_order": "none"}, "notes_on_the_results": {"notes": ["At Ga, a coarser mesh of k-points changes the gradient by 5%.", "By Löwdin's projections, Ga's p orbital along the axis of Vzz holds 0.67 electrons, and the two across it 0.69 each on average. These counts move charge from anions to cations, so they compare only between sites with like neighbours, and to about 0.03 electron. In our tests an imbalance of under 0.2 electron followed the gradient poorly.", "At La, Ni and Sn, a coarser mesh of k-points may change the gradient by up to a quarter, or by 0.04 × 10²¹ V/m² where it is small.", "At Ni the asymmetry comes out as 0.00, and 61Ni's coupling and highest NQR line as 0.065 and 0.033 MHz. Only Vzz is given as a value, and it shows only that the gradient is near zero, since in a metal so small a one may be mostly the k-mesh's noise."]}, "run_times": {"this_property": ["Our DFT code, r²SCAN single point with electric field gradients (9 atoms, 2,025 k-points): 24 s on 16 vCPUs (Intel Xeon).", "Our DFT code, r²SCAN single point with electric field gradients (9 atoms, 10×10×10 k-mesh): 21 s on 4 vCPUs (AMD EPYC).", "Our DFT code, r²SCAN single point (9 atoms, 8×8×8 k-mesh): 42 s on 4 vCPUs (Intel Xeon).", "Together these used 11 vCPU-minutes."]}}